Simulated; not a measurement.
{"formula": "Y2Bi2O7", "space_group": "P2_1", "property": "surface energy and band edges", "of": {"face": "(0 0 1)", "terminations": ["half a plane of O, with Bi at 0.09 Å beneath it as cut", "half a plane of O, with O at 0.87 Å and Bi at 1.06 Å beneath it as cut"]}, "method": {"name": "r²SCAN on a slab", "program": "dft"}, "notes": ["The cut leaves half of one plane on each side, and a face that ends in a whole plane can have very different values.", "The slab's two sides differ, so its energy and stress are their means, and any pair of numbers is in the order of the terminations.", "The slab is bare and stoichiometric. A learned potential (PET-OMat) chose its cut.", "The values leave out spin–orbit coupling.", "The remaining notes are on the crystal's structure and ground state.", "The gap in r²SCAN is typically 20 to 30% too narrow, by our tests."], "caution": "Some of these results are doubtful; see the notes after them.", "structure": {"cell": {"a": 8.407, "b": 5.556, "c": 13.847, "beta": 98.23}, "sites": [["Y", "2a", 0.1226, 0, 0.0432], ["Y", "2a", 0.2721, 0.4428, 0.8702], ["Y", "2a", 0.3116, 0.8717, 0.6494], ["Y", "2a", 0.3209, 0.4459, 0.4519], ["Bi", "2a", 0.0061, 0.931, 0.7918], ["Bi", "2a", 0.0081, 0.4243, 0.5993], ["Bi", "2a", 0.3529, 0.9379, 0.2923], ["Bi", "2a", 0.4294, 0.4512, 0.154], ["O", "2a", 0.0499, 0.2257, 0.9053], ["O", "2a", 0.1023, 0.7177, 0.9246], ["O", "2a", 0.1195, 0.7049, 0.522], ["O", "2a", 0.141, 0.6971, 0.33], ["O", "2a", 0.1439, 0.5886, 0.7219], ["O", "2a", 0.1635, 0.1692, 0.3759], ["O", "2a", 0.2127, 0.2267, 0.5837], ["O", "2a", 0.2118, 0.2551, 0.1756], ["O", "2a", 0.3096, 0.7795, 0.1411], ["O", "2a", 0.3329, 0.0815, 0.8129], ["O", "2a", 0.3792, 0.3149, 0.0172], ["O", "2a", 0.4404, 0.5465, 0.3123], ["O", "2a", 0.4527, 0.6426, 0.7853], ["O", "2a", 0.4648, 0.7017, 0.5518]], "relaxed_in": "r²SCAN", "starting_structure": "a calculated one from the Alexandria database", "slab": {"atoms": 176, "thickness_A": 27.4, "surface_cell": {"a": 8.41, "b": 11.11, "gamma": 90.0}}}, "values": {"mean_surface_energy_J_per_m2": null, "ionisation_energy_eV": null, "electron_affinity_eV": null}, "ground_state": {"method": "r²SCAN", "program": "dft", "energy_above_hull_meV_per_atom": 76, "magnetic_order": "none"}, "notes_on_the_results": {"notes": ["As cut, the slab has an electric field inside, from a polar cut or from charge that passes between its sides, and it wasn't relaxed. Another termination of this face needn't have one. Such a field tilts a slab's levels, and makes its energy depend on its thickness. So its figures are unreliable, and none is given as a value.", "The cut breaks 12.8 Bi–O (2.10 to 2.56 Å) and 6.4 Y–O (2.32 to 2.53 Å) bonds per nm², besides 2.1 Bi–O (2.93 Å) contacts, for the two new faces together."], "on_the_method": {"known_error": "None applies, since it gives no value."}}, "run_times": {"this_property": ["The learned potential PET-OMat, first guess at the structure, which DFT may not use (44 atoms): 24 s on 4 vCPUs (AMD EPYC).", "The learned potential PET-OMat, screening and relaxations of candidate slabs, 4 runs: from 3.3 min (at most 128 atoms, 1 face) to 9.8 min (at most 200 atoms, 7 faces) on 16 vCPUs (AMD EPYC), summing to 25 min.", "r²SCAN relaxation in a fixed cell, 6 runs (cell with vacuum): from 25 s (44 atoms, 6 k-points, 11 steps) to 5.7 min (132 atoms, 8 k-points, 9 steps) on 16 vCPUs, summing to 15 min.", "r²SCAN single point, 17 runs: from 16 s (88 atoms, 3 k-points, cell with vacuum) to 11 min (176 atoms, 35 k-points, cell with vacuum) on 16 vCPUs, summing to 32 min.", "r²SCAN single point with band energies, 4 runs: from 18 s (44 atoms, 18 k-points, bands at 1 k-point) to 6.3 min (132 atoms, 12 k-points, bands at 18 k-points, cell with vacuum) on 16 vCPUs (Intel Xeon), summing to 17 min.", "r²SCAN single point with band energies (44 atoms, 12 k-points, bands at 1 k-point): 38 s on 4 vCPUs (Intel Xeon).", "HSE06 single point with band energies (44 atoms, 18 k-points, bands at 4 k-points): 87 s on 32 vCPUs (Intel Xeon).", "HSE06 single point, 3 runs (cell with vacuum): from 61 s (44 atoms, 6 k-points) to 6.4 min (88 atoms, 3 k-points) on 16 vCPUs, summing to 9.2 min.", "Together these used 27 vCPU-hours.", "These runs were for 4 cuts of its faces together."]}}